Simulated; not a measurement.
{"formula": "YTa2CrC4", "space_group": "Cmcm", "property": "electric field gradients and quadrupole couplings", "method": {"name": "r²SCAN", "program": "dft", "known_error": "In our tests on 74 crystals, none a known magnet or with a U, 83 quadrupole couplings lay typically 10% from the measured ones, but small ones can be far off, and in four salts with nearly degenerate d orbitals Fe's Mössbauer splittings were mostly 1.6 to 3 times too large."}, "notes": ["The gradients are for atoms at rest. Vzz is the tensor's principal value of largest size. A coupling is the size of eQVzz/h, for the isotope's tabulated quadrupole moment Q (Stone, IAEA, INDC(NDS)-0833, 2021). A site's number counts its element's sites in the structure's order.", "Spin–orbit coupling is left out, which can move the gradients at and beside Ta. In our tests it moved some heavy elements' by next to nothing, and Bi's in Bi₂Se₃ by over half.", "The gradients are those of the magnetic state, whose order, uneven filling of the orbitals or slight distortion can give a site a gradient or an asymmetry that the structure's symmetry forbids. Where it makes a site's atoms differ, the largest is given. An NQR line leaves out the hyperfine field of that order, which would split it.", "The remaining notes are on the crystal's structure and ground state.", "r²SCAN puts the magnetic metals Cr, Fe and Co too low in energy beside many of their compounds, so one that has been made can seem unstable, most of all where that element is among its competing phases.", "r²SCAN can give a metal moments that are too large, or that the real one lacks, and can choose the wrong order."], "values": {"sites": {"Y": {"Vzz_1e21_V_per_m2": 8.34, "asymmetry": 0.45}, "Ta": {"Vzz_1e21_V_per_m2": 2.85, "asymmetry": 0.36, "isotope": "181Ta", "quadrupole_coupling_size_MHz": 219, "highest_NQR_line_MHz": 46.2}, "Cr": {"Vzz_1e21_V_per_m2": 3.67, "asymmetry": 0.58, "Vzz_axis": "along a", "isotope": "53Cr", "quadrupole_coupling_size_MHz": 13.3, "highest_NQR_line_MHz": 7.03}, "C1": {"Vzz_1e21_V_per_m2": 2.81, "asymmetry": 0.12}, "C2": {"Vzz_1e21_V_per_m2": 1.66, "asymmetry": 0.48}, "C3": {"Vzz_1e21_V_per_m2": -2.2, "asymmetry": 0.07}}}, "structure": {"cell": {"a": 3.202, "b": 11.041, "c": 10.956}, "sites": [["Y", "4c", 0, 0.1025, 0.25], ["Ta", "8f", 0, 0.37, 0.0417], ["Cr", "4c", 0, 0.8353, 0.25], ["C", "4a", 0, 0, 0], ["C", "4c", 0, 0.4295, 0.25], ["C", "8f", 0, 0.2639, 0.6159]], "relaxed_in": "r²SCAN", "starting_structure": "a calculated one from the Alexandria database"}, "ground_state": {"method": "r²SCAN", "program": "dft", "energy_above_hull_meV_per_atom": 51, "magnetic_order": "antiferromagnetic"}, "notes_on_the_results": {"notes": ["By Löwdin's projections, Cr's d orbitals hold 5.03 electrons, and dxy + dx²−y² − (dxz + dyz)/2 − dz² is +0.14, with z along the axis of Vzz. These counts move charge from anions to cations, so they compare only between sites with like neighbours, and to about 0.03 electron. A positive imbalance makes Vzz more positive, but uneven p orbitals, which aren't counted, often outweigh it.", "At Y, Ta, C1, C2 and C3, a coarser mesh of k-points may change the gradient by up to a quarter, or by 0.04 × 10²¹ V/m² where it is small."]}, "run_times": {"this_property": ["r²SCAN single point with electric field gradients, 2 runs (16 atoms, spin-polarised): 84 s (960 k-points) and 87 s (450 k-points) on 16 vCPUs.", "r²SCAN single point (16 atoms, 450 k-points, spin-polarised): 2.4 min on 16 vCPUs (Intel Xeon).", "Together these used 84 vCPU-minutes."]}}